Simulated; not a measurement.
{"formula": "Sr3Fe2CmO8", "space_group": "Amm2", "property": "relaxed structure and formation energy", "method": {"name": "r²SCAN+U (U = 2.5 eV on Fe)", "program": "dft", "known_error": "On oxides and halides with a U in our tests, it missed measured formation enthalpies by 0.03 eV per atom and volumes by 1% on average."}, "notes": ["DFT took every step of the relaxation. No distortion of lower symmetry was looked for, except any that an order of spins or orbitals brings, so the crystal may be unstable against one.", "The values with spin–orbit coupling rest on a further run, with no atom moved and the spins started along c. All the others leave it out. With Pa to Cm we haven't tested the coupling's effect on the formation energy against measurement, and it can differ much between functionals and between programs.", "The hull is built from a list of measured and predicted phases of these elements, in the same method. Most of those were relaxed by a learned potential and then loosely by DFT, which in a few left the potential's cell as it was.", "The energies of the metals with a U, and of O₂, F₂ and Cl₂, each have a shift that is fitted to measured formation enthalpies.", "The density takes Cm's mass number as 247.", "A label such as Sr1 counts that element's sites, in the structure's order.", "Our list of phases has no other structure of this formula, so none was compared.", "Nearly all the compounds of Cm from which the hull is built are copies of like elements' compounds, so a missing competing phase is likelier than usual.", "Curium has no stable isotope, so this crystal is radioactive.", "Its gap is called direct or indirect in the zone of the magnetic cell, which is twice as large as the crystal's primitive cell and folds its bands.", "In our tests on oxides, the gap in r²SCAN with a U missed measured ones by 0.5 eV on average, and was about as often too wide as too narrow.", "r²SCAN+U can choose the wrong magnetic order, or give one to a crystal that really has none."], "caution": "Some of these results are doubtful; see the notes after them.", "structure": {"cell": {"a": 5.406, "b": 5.396, "c": 12.675}, "sites": [["Sr", "2a", 0, 0, 0], ["Sr", "2a", 0, 0, 0.2911], ["Sr", "2b", 0.5, 0, 0.5], ["Fe", "2a", 0, 0, 0.6421], ["Fe", "2b", 0.5, 0, 0.1487], ["Cm", "2b", 0.5, 0, 0.786], ["O", "2a", 0, 0, 0.4875], ["O", "2a", 0, 0, 0.8045], ["O", "2b", 0.5, 0, 0.3099], ["O", "2b", 0.5, 0, 0.9641], ["O", "8f", 0.2586, 0.2519, 0.6481]], "relaxed_in": "r²SCAN+U (U = 2.5 eV on Fe)", "before_relaxation": {"source": "a guess, made by putting other elements into another crystal's structure, with its cell estimated from like compounds, by learned potentials and a fit to DFT's volumes", "space_group": "Amm2", "cell": {"a": 5.39, "b": 5.377, "c": 12.631}, "sites": [["Sr", "2a", 0, 0, 0], ["Sr", "2a", 0, 0, 0.2915], ["Sr", "2b", 0.5, 0, 0.4995], ["Fe", "2a", 0, 0, 0.6427], ["Fe", "2b", 0.5, 0, 0.1489], ["Cm", "2b", 0.5, 0, 0.7849], ["O", "2a", 0, 0, 0.4875], ["O", "2a", 0, 0, 0.8056], ["O", "2b", 0.5, 0, 0.3098], ["O", "2b", 0.5, 0, 0.963], ["O", "8f", 0.2596, 0.2494, 0.6495]]}}, "values": {"formation_energy_eV_per_atom": -2.662, "energy_above_hull_meV_per_atom": 18, "band_gap_eV": 0.24, "gap_is_direct": false, "least_direct_gap_eV": 0.51, "density_g_per_cm3": 6.73, "volume_Å3_per_atom": 13.21, "magnetic_order": "antiferromagnetic", "kind_of_order_is_decided_in_this_method": false, "net_moment_μB_per_formula_unit": 0.0, "formation_energy_with_spin_orbit_eV_per_atom": -2.656, "band_gap_with_spin_orbit_eV": 0.23, "dimensions_of_bonding": 3, "is_polar": true, "nearest_neighbours_Å": {"Fe–O": 1.87, "Cm–O": 2.26, "Sr–O": 2.41}, "neighbours": {"Sr1, Sr2 and Sr3": "9 O at 2.41 to 2.74 Å", "Fe1": "6 O (4 at 1.95, 1 at 1.96 and 1 at 2.06 Å) [FeO₆ octahedron]", "Fe2": "6 O (4 at 1.87, 1 at 2.04 and 1 at 2.34 Å) [FeO₆ octahedron, uneven bonds]", "Cm": "9 O (1 at 2.26 and 8 at 2.57 to 2.72 Å)", "O1": "1 Fe at 1.96 Å and 5 Sr (1 at 2.49, 2 at 2.70 and 2 at 2.71 Å)", "O2": "1 Fe at 2.06 Å, 3 Sr (1 at 2.48 and 2 at 2.70 Å) and 2 Cm at 2.71 Å", "O3": "1 Fe at 2.04 Å, 3 Sr (1 at 2.41 and 2 at 2.71 Å) and 2 Cm at 2.72 Å", "O4": "1 Cm at 2.26 Å, 1 Fe at 2.34 Å and 4 Sr at 2.74 Å", "O5": "2 Fe at 1.87 and 1.95 Å (178° apart), 1 Cm at 2.57 Å and 3 Sr (1 at 2.65, 1 at 2.66 and 1 at 2.70 Å)"}, "shortest_distances_of_other_pairs_Å": {"Fe–Cm": 3.21, "Sr–Fe": 3.24, "Sr–Cm": 3.62, "Sr–Sr": 3.69, "Fe–Fe": 3.82}, "lowest_mixture_of_other_formulas": [{"formula": "Sr3Fe2O6", "space_group": "I4/mmm", "share_of_atoms": 0.337, "formation_energy_eV_per_atom": -2.55, "structure_is_from": "the Materials Project"}, {"formula": "Sr2FeO4", "space_group": "I4/mmm", "share_of_atoms": 0.286, "formation_energy_eV_per_atom": -2.517, "structure_is_from": "the Materials Project"}, {"formula": "Cm7O12", "space_group": "R-3", "share_of_atoms": 0.194, "formation_energy_eV_per_atom": -3.4, "structure_is_by_analogy": true}, {"formula": "Sr2Fe2O5", "space_group": "Ima2", "share_of_atoms": 0.184, "formation_energy_eV_per_atom": -2.415}], "energy_above_that_mixture_meV_per_atom": 18}, "notes_on_the_results": {"notes": ["Through its 9 O, Sr1 shares faces with 5 Sr and 4 Fe, edges with 2 Sr and 2 Cm, and corners with 4 Sr, 1 Fe and 4 Cm. Through its 9 O, Sr2 shares faces with 1 Sr, 4 Fe and 4 Cm, edges with 4 Sr, and corners with 8 Sr and 1 Fe. Through its 9 O, Sr3 shares faces with 4 Sr, 4 Fe and 1 Cm, edges with 2 Sr and 2 Cm, and corners with 8 Sr and 1 Fe. Through its 6 O, Fe1 shares faces with 6 Sr and 2 Cm, and corners with 2 Sr and 4 Fe (Fe–O–Fe 178°). Through its 6 O, Fe2 shares faces with 6 Sr and 2 Cm, and corners with 1 Sr, 4 Fe (Fe–O–Fe 178°) and 1 Cm. Through its 9 O, Cm shares faces with 5 Sr and 4 Fe, edges with 4 Sr, and corners with 4 Sr, 1 Fe and 4 Cm.", "The formation energy is relative to fcc Sr (ferromagnetic in r²SCAN, unlike the real metal; the moments lower that metal by about 8 meV per Sr atom), Fe's fitted energy, antiferromagnetic distorted double hcp Cm and O₂'s fitted energy.", "The relaxed crystal is itself among the listed phases, one built by analogy with a form of Sr₃SmFe₂O₈.", "The magnetic order is undecided, since the lowest states are too close to rank with confidence.", "Occupations of the d shells' natural orbitals, out of 1 for each spin, with U = 2.5 eV on Fe: Fe1, majority 1.00 × 3, 0.95 × 2 and minority 0.30, 0.24, 0.13 × 3; Fe2, majority 1.00 × 3, 0.99, 0.81 and minority 0.30 × 2, 0.16, 0.14 × 2.", "The electrons with a U may settle in several states, and this is the lowest that a search found in this cell.", "Spin–orbit coupling changes the gap by at most a third, and on average narrows the direct gaps by under a third of the least one, so the bands are taken not to be inverted by it."]}, "run_times": {"relaxation_and_ground_state": ["r²SCAN+U single point, 16 runs (spin-polarised): from 66 s (28 atoms, 18 k-points, light settings) to 7.5 min (14 atoms, 75 k-points) on 4 vCPUs (Intel Xeon), summing to 34 min.", "r²SCAN+U single point, 18 runs (spin-polarised): from 13 s (28 atoms, 60 k-points, light settings) to 95 s (28 atoms, 72 k-points, light settings) on 16 vCPUs, summing to 17 min.", "r²SCAN+U search for the lowest filling of the orbitals, 3 runs (spin-polarised, light settings): from 43 s (28 atoms, 8 k-points) to 87 s (14 atoms, 3×3×3 k-mesh) on 4 vCPUs (Intel Xeon), summing to 3.4 min.", "r²SCAN+U relaxation, 2 runs (14 atoms, spin-polarised, 10 steps): 3.3 min (120 k-points) and 5.0 min (200 k-points) on 16 vCPUs (Intel Xeon).", "r²SCAN+U single point with band energies, 5 runs (28 atoms, spin-polarised): from 45 s (32 k-points, bands at 8 k-points) to 3.5 min (100 k-points, bands at 95 k-points) on 16 vCPUs (Intel Xeon), summing to 8.7 min.", "r²SCAN+U+SOC single point with band energies, 2 runs (28 atoms, 32 k-points): 7.9 min (bands at 8 k-points) and 58 min (with a search for the band edges over many further k-points) on 16 vCPUs (Intel Xeon).", "Together these used 29 vCPU-hours."]}}